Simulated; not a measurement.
{"formula": "La2CoFeO6", "space_group": "Fm-3m", "property": "effective masses", "method": {"name": "r²SCAN+U without spin–orbit coupling or phonons, as the bare bands' conductivity masses, averaged over each edge's carriers at 300 K", "program": "The DFT code and BoltzTraP2 26.3.1"}, "notes": ["The distance to the next band is the least at one k-point, among the states within 0.1 eV of the edge.", "The masses are averaged over magnetic domains.", "The moments are held in their order, which a real crystal may have lost at 300 K. Another order, even of nearly the same energy, can halve or double a heavy mass.", "These masses can depend strongly on the U, and with the same U two codes differed by a quarter in one of our tests. Real carriers in such a crystal may hop as small polarons, which are left out.", "The remaining notes are on the crystal's structure and ground state.", "In our tests on oxides, the gap in r²SCAN with a U missed measured ones by 0.5 eV on average, and was about as often too wide as too narrow.", "r²SCAN+U can choose the wrong magnetic order, or give one to a crystal that really has none."], "caution": "Some of these results are doubtful; see the notes after them.", "structure": {"cell": {"a": 7.695}, "sites": [["La", "8c", 0.25, 0.25, 0.25], ["Co", "4a", 0, 0, 0], ["Fe", "4b", 0.5, 0.5, 0.5], ["O", "24e", 0.2455, 0, 0]], "relaxed_in": "r²SCAN+U (U = 2.3 eV on Co and 2.5 eV on Fe)", "starting_structure": "a calculated one from the Open Quantum Materials Database"}, "values": {"electron_mass_mₑ": 1.4, "electron_density_of_states_mass_mₑ": 4.1, "effective_density_of_conduction_states_at_300_K_per_cm3": 2.1e+20, "distance_to_the_next_conduction_band_of_its_spin_eV": 0.05, "hole_mass_mₑ": 6.6, "hole_density_of_states_mass_mₑ": 19, "effective_density_of_valence_states_at_300_K_per_cm3": 2.1e+21, "distance_to_the_next_valence_band_of_its_spin_eV": 0.0}, "ground_state": {"method": "r²SCAN+U", "program": "dft", "energy_above_hull_meV_per_atom": 31, "magnetic_order": "antiferromagnetic"}, "repeats": [{"of": "a calculation of effective masses", "report": ["It gave no result. It was stopped before it finished."], "run_times": {"this_calculation": ["r²SCAN+U single point (20 atoms, 49 k-points, spin-polarised): 9 s on 4 vCPUs (AMD EPYC).", "r²SCAN+U single point (20 atoms, 196 k-points, spin-polarised): 14 s on 16 vCPUs (AMD EPYC).", "BoltzTraP2, band interpolation and Boltzmann transport (20 atoms, 24 bands, 483 irreducible k-points): 10 s on 4 vCPUs (AMD EPYC).", "BoltzTraP2, band interpolation and Boltzmann transport (20 atoms, 24 bands, 1,765 irreducible k-points): 2.5 min on 32 vCPUs (AMD EPYC)."]}}], "notes_on_the_results": {"notes": ["Two bands of one spin meet at the valence top, to within 5 meV.", "The magnetic cell is twice as large as the crystal's primitive cell. That folds the bands, so the next band can be the same one, brought from another wavevector.", "The remaining notes are on the crystal's structure and ground state.", "The crystal lies 31 meV per atom above another structure of this formula, one from the Materials Project in space group P2_1/c."], "on_the_method": {"known_error": "We have no test on magnets or on bands as narrow as its holes', whose masses depend strongly on the functional and the U, and whose real carriers often hop as small polarons."}}, "run_times": {"this_property": ["r²SCAN+U single point with band energies, 7 runs (20 atoms, 256 k-points, spin-polarised): from 13 s (bands at 1 k-point) to 64 s (bands at 320 k-points) on 16 vCPUs (AMD EPYC), summing to 4.3 min.", "BoltzTraP2, band interpolation and Boltzmann transport (20 atoms, 28 bands, 514 irreducible k-points): 26 s on 4 vCPUs (AMD EPYC).", "Together these used 71 vCPU-minutes."]}}